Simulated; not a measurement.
{"formula": "Zr6Zn5Ga", "space_group": "Immm", "property": "optical response and colour of a metal", "method": {"name": "r²SCAN", "program": "dft", "known_error": "In our tests on 21 metals, its reflectance near 633 nm missed the measured one by 4 percentage points in the median, but by 19 to 28 in copper, TiN and AuAl₂, and in an earlier test by 38 in VN."}, "notes": ["The spectrum is that of independent particles, without local fields or spin–orbit coupling. The free electrons' damping isn't calculated, but taken as 0.1 eV. The transitions between bands are smeared by 0.1 eV, and their lifetimes, which would smooth peaks and dips, are left out.", "A reflectance is a flat surface's at normal incidence, and the colour is that of its mirror reflection in daylight. They and ε are means over polarisations. The film is free-standing and has that mean ε, and the sunlight is AM1.5G. The sphere is far smaller than the wavelength, and a value for a range is a mean over photon energy. The dip is the lowest clear local minimum from 390 to 750 nm, and its place is only rough.", "The lowest plasmon is taken as the first energy at which ε₁ rises through zero with an ε₂ under 2, or under 5 if that zero is sharp. The strongest peak of energy loss can lie far higher. Over 8 eV ε₁ often grazes zero, so the plasmon can be many eV wide, and another zero could have counted. Its energy hasn't been tested against measurement."], "values": {"unscreened_plasma_energy_of_free_electrons_eV": 2.99, "polarisation_of_plasmon_and_onset": "none, as they are those of the mean ε", "lowest_plasmon_eV": 15.24, "interband_onset_eV": null, "reflectance_percent": {"450 nm": 53, "550 nm": 57, "633 nm": 57, "650 nm": 56}, "permittivity_at_633_nm": {"ε1": 7.4, "ε2": 29}, "dip_in_reflectance": {"wavelength_nm": 420, "reflectance_percent": 50}, "interband_ε2": {"0.5 eV": 25, "0.75 eV": 30, "1 eV": 26, "1.25 eV": 23, "1.5 eV": 23, "2 eV": 29, "3 eV": 16, "5 eV": 7.1}, "colour_CIELAB": {"L*": 80, "a*": -2, "b*": 4, "C*": 4}, "sunlight_absorbed_by_an_opaque_piece_percent": 45, "daylight_through_a_10_nm_film_percent": 17, "width_of_hyperbolic_range_eV": 0.0, "absorption_of_a_small_sphere_in_water_um2_per_um3": {"400 to 700 nm": 13, "700 to 1350 nm": 4.1}, "mean_interband_ε2_from_800_to_2500_nm": 26}, "structure": {"cell": {"a": 4.694, "b": 6.688, "c": 14.083}, "sites": [["Zr", "4g", 0, 0.2491, 0], ["Zr", "8l", 0, 0.2504, 0.3334], ["Zn", "2b", 0, 0.5, 0.5], ["Zn", "4i", 0, 0, 0.1671], ["Zn", "4j", 0.5, 0, 0.3302], ["Ga", "2c", 0.5, 0.5, 0]], "relaxed_in": "r²SCAN", "starting_structure": "a calculated one from the Alexandria database"}, "ground_state": {"method": "r²SCAN", "program": "dft", "energy_above_hull_meV_per_atom": 34, "magnetic_order": "none"}, "notes_on_the_results": {"notes": ["The mean ε₁ first rises through zero at 0.47 eV, but with an ε₂ of 32 that is too damped to count as a plasmon. The lowest zero that is sharp, or has little loss, is the plasmon at 15.24 eV.", "Up to 8 eV, the mean ε₂ of the transitions between bands has local peaks of 31 at 0.7 eV, 29 at 2.0 eV and 9.8 at 7.6 eV. It is already over 1 at 0.3 eV, the lowest energy that is looked at, so no onset is given. A clear window, in which it stays under 1 just above the plasmon, is looked for only where the plasmon lies under 5 eV.", "The absorption of a small sphere of it in water has no strong, clear peak between 0.5 and 5 eV, but rises to 73 μm² per μm³ by 5 eV. The sphere's plasmon needs ε₁ near −3.5 and a small ε₂.", "From 5.75 eV to 5.88 eV, ε₁ is negative for one polarisation and positive for another. But to count as hyperbolic it has to be larger in size than ε₂ in both, and no such range is 0.05 eV wide. Within that stretch it comes nearest at 5.85 eV, where ε is 0.15 + 5.7i along a, −0.17 + 5.5i along b and 0.18 + 5.7i along c."]}, "run_times": {"this_property": ["r²SCAN single point with independent-particle optics (12 atoms, 243 k-points, 170 bands, k·p interpolation between the k-points): 2.7 min on 4 vCPUs (AMD EPYC)."]}}